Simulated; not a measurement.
{"formula": "CdGa2S4", "space_group": "I-4", "property": "an insulator's quasiparticle gap, with spin–orbit coupling", "method": {"name": "G₀W₀ with spin–orbit coupling, starting from the crystal as relaxed in r²SCAN", "program": "dft", "run_in": "G₀W₀ with spin–orbit coupling", "as_run": ["G₀W₀ from r²SCAN, by the DFT code, on the structure that r²SCAN relaxed in the DFT code, with the screening's full dependence on frequency and without phonons. Each band edge is then moved as spin–orbit coupling moves it in r²SCAN."], "by_quantity": ["band gap, least direct gap: G₀W₀ from r²SCAN, plus r²SCAN's shift by spin–orbit coupling"], "in_general": "One step of many-body perturbation theory corrects the band edges, usually r²SCAN's. With elements beyond Ni, each then moves as spin–orbit coupling moves it in r²SCAN. Excitons and phonons are left out. On 23 heavy-atom crystals it missed measured gaps by 0.2 eV on average and 0.9 at worst, mostly too wide. Beyond those, CsF's was 0.8 too narrow. Copper's filled d levels make gaps about 1 eV too narrow, probably partly because our basis is incomplete. The DFT code calculates the quasiparticle levels, and r²SCAN's with and without the coupling. Our own scripts extrapolate the first in plane waves and k-points, interpolate them onto the crystal's denser bands, and add the coupling's effect.", "caveats": ["No parameter was fitted to measurement, but r²SCAN is G₀W₀'s usual start here because it came nearest to measured gaps in tests, which may have included this crystal."]}, "notes": ["G₀W₀ from r²SCAN, by the DFT code, on the structure that r²SCAN relaxed in the DFT code, with the screening's full dependence on frequency and without phonons. Each band edge is then moved as spin–orbit coupling moves it in r²SCAN."], "values": {"band_gap_by_G₀W₀_plus_r²SCAN's_shift_by_spin–orbit_coupling_in_eV": 3.69, "least_direct_gap_by_G₀W₀_plus_r²SCAN's_shift_by_spin–orbit_coupling_in_eV": 3.69, "excess_of_the_least_direct_gap_over_the_band_gap_by_G₀W₀_plus_r²SCAN's_shift_by_spin–orbit_coupling_in_eV": 0}, "structure": {"cell": {"a": 5.6, "c": 10.198}, "sites": [["Cd", "2a", 0, 0, 0], ["Ga", "2b", 0, 0, 0.5], ["Ga", "2c", 0, 0.5, 0.25], ["S", "8g", 0.2332, 0.2271, 0.6354]], "relaxed_in": "r²SCAN", "starting_structure": "a measured one from the Crystallography Open Database"}, "notes_on_the_results": {"notes": ["Band gap in G₀W₀, with spin–orbit coupling: 3.69 eV, direct, at Γ. Other k-points, in another valley or along a flat band, lie so near an edge in energy that whether the gap is direct is too close to tell. Without the coupling the band gap is 3.71 eV. The steps and the error that follow are of that gap.", "In r²SCAN, G₀W₀'s two edge states lie 2.72 eV apart. With bare exact exchange in place of r²SCAN's exchange and correlation they would lie 9.4 eV apart, so screening takes back 5.7 eV. The quasiparticles' weights Z are 0.77 at the top and 0.81 at the bottom.", "Convergence: 32 k-points, with the screening and the empty bands cut off at 100 eV, give an unconverged 3.62 eV. Extrapolating the mesh, from 16 and 32 points, changes that by +0.04 eV. Extrapolating the basis, by runs with harder PAW files and cutoffs of up to 260 eV on a coarser mesh, and by a remainder that is fitted to higher cutoffs in small cells, changes it by +0.05 eV. The numerical error is about ±0.06 eV, mostly from the basis."], "on_the_method": {"caveats": ["The numerical error is about ±0.06 eV, mostly from the basis."], "uncertainty_of_the_calculation": {"band gap": "0.06 eV"}}}, "run_times": {"this_calculation": ["G₀W₀@r²SCAN quasiparticle energies with their ground state, 6 runs (7 atoms): from 9 s (4 k-points, 398 bands, 100 eV screening cutoff) to 49 s (4 k-points, 1,565 bands, 260 eV screening cutoff) on 4 vCPUs (AMD EPYC), summing to 2.3 min.", "r²SCAN single point with band energies, 2 runs (7 atoms, 4×4×4 k-mesh): 8 s (bands at 1 k-point) and 10 s (bands at 4 k-points) on 4 vCPUs (AMD EPYC).", "r²SCAN+SOC single point with band energies (7 atoms, 4×4×4 k-mesh, with a search for the band edges over many further k-points): 10 s on 16 vCPUs (AMD EPYC).", "Together these used 13 vCPU-minutes."]}}